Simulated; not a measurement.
{"formula": "Cs8Au3Br4", "space_group": "C2/m", "property": "effective masses", "method": {"name": "r²SCAN+rVV10 without spin–orbit coupling or phonons, as the bare bands' conductivity masses, averaged over each edge's carriers at 300 K", "program": "The DFT code and BoltzTraP2 26.3.1", "known_error": "We have no test on magnets or on bands as narrow as its holes', whose masses depend strongly on the functional, and whose real carriers often hop as small polarons."}, "notes": ["A carrier's mass is the harmonic mean over directions.", "The distance to the next band is the least at one k-point, among the states within 0.1 eV of the edge.", "The moments are held in their order, which a real crystal may have lost at 300 K. Another order, even of nearly the same energy, can halve or double a heavy mass.", "Values are capped at 50 mₑ. A heavier mass is only rough, and the interpolation's noise can make it far too light.", "The remaining notes are on the crystal's structure and ground state.", "The ground state's band edges weren't searched for again with spin–orbit coupling, so its gap with that may be too wide. The ground state's two gaps alone don't show whether spin–orbit coupling has inverted the bands.", "With spin–orbit coupling a gap in r²SCAN+rVV10 is usually too narrow, unless the bands are inverted, so it needn't be nearer the real one than the gap without.", "r²SCAN+rVV10 can choose the wrong magnetic order, or give one to a crystal that really has none."], "caution": "Some of these results are doubtful; see the notes after them.", "structure": {"cell": {"a": 14.39, "b": 14.409, "c": 10.131, "beta": 134.6}, "sites": [["Cs", "4g", 0, 0.2488, 0], ["Cs", "4h", 0, 0.2509, 0.5], ["Cs", "4i", 0.2496, 0, 0.4995], ["Cs", "4i", 0.2524, 0, 0.0042], ["Au", "2a", 0, 0, 0], ["Au", "4e", 0.25, 0.25, 0], ["Br", "2b", 0, 0.5, 0], ["Br", "2d", 0, 0.5, 0.5], ["Br", "4f", 0.25, 0.25, 0.5]], "relaxed_in": "r²SCAN+rVV10", "starting_structure": "a calculated one from the Alexandria database"}, "values": {"electron_mass_mₑ": 0.98, "electron_masses_by_direction_mₑ": {"along b": 0.4, "along a": 1.8, "normal to the ab plane": "over 50"}, "electron_density_of_states_mass_mₑ": 1.9, "effective_density_of_conduction_states_at_300_K_per_cm3": 6.4e+19, "distance_to_the_next_conduction_band_of_its_spin_eV": 0.1, "hole_mass_mₑ": 3.6, "hole_masses_by_direction_mₑ": {"along b": 2.3, "at 12° from the normal to the ab plane": 4.5, "at 12° from a": 5.8}, "hole_density_of_states_mass_mₑ": 5.0, "effective_density_of_valence_states_at_300_K_per_cm3": 2.8e+20, "distance_to_the_next_valence_band_of_its_spin_eV": 2.79}, "ground_state": {"method": "r²SCAN+rVV10", "program": "dft", "energy_above_hull_meV_per_atom": 79, "magnetic_order": "antiferromagnetic"}, "notes_on_the_results": {"notes": ["Spin–orbit coupling, which is left out, takes much of r²SCAN+rVV10's gap, so the real masses may be far from these, and even several times lighter.", "Electrons: 0.40 mₑ along b, 1.83 along a and 140 normal to the ab plane, with a harmonic mean of 0.98. Their density-of-states mass, with all bands and valleys, is 1.87 mₑ. At the edge's own wavevector, the next band of its spin lies 0.16 eV higher. Among the states within 0.1 eV of the edge, that vertical distance falls to about 0.10 eV.", "The magnetic cell is twice as large as the crystal's primitive cell. That folds the bands, so the next band can be the same one, brought from another wavevector.", "The remaining notes are on the crystal's structure and ground state.", "Each spin is spread over several atoms or lies between them. The spin density's absolute value adds up to 0.93 μB per formula unit, and the moments within atomic spheres, without their signs, to 0.09. The state that counts as parallel spins has a net moment of 1.00 μB per formula unit."]}, "run_times": {"this_property": ["r²SCAN+rVV10 single point with band energies, 6 runs (30 atoms, 30 k-points, spin-polarised): from 62 s (bands at 14 k-points) to 18 min (bands at 320 k-points) on 16 vCPUs (Intel Xeon), summing to 54 min.", "r²SCAN+rVV10 single point with band energies (30 atoms, 30 k-points, bands at 2 k-points, spin-polarised): 2.7 min on 4 vCPUs (Intel Xeon).", "BoltzTraP2, band interpolation and Boltzmann transport (30 atoms, 14 bands, 592 irreducible k-points): 9 s on 4 vCPUs (AMD EPYC).", "Together these used 15 vCPU-hours."]}}